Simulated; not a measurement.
{"formula": "Sr3Au2P4", "space_group": "C2/m", "property": "plasma frequency and Fermi velocity", "method": {"name": "r²SCAN", "program": "The DFT code and BoltzTraP2 26.3.1", "known_error": "In our tests on 28 metals, its plasma frequencies missed the measured ones by 13% in the median and were mostly too high, most of all in the magnets Fe and FeSn, at 1.7 and 2.6 times the measured."}, "notes": ["BoltzTraP2 interpolated the bands from 6510 irreducible k-points. The sums over the Fermi surface are at 300 K, without spin–orbit coupling. The plasma frequency is Drude's, unscreened. All electrons are taken to have one mean free path λ, which isn't calculated. Correlations that make electrons heavier are left out."], "values": {"plasma_frequency_eV": 2.93, "rms_fermi_velocity_1e5_m_per_s": 4.64, "resistivity_times_mean_free_path_1e-16_ohm_m2": 31.3, "lowest_plasma_frequency_eV": 1.22, "highest_plasma_frequency_eV": 4.0, "resistivity_times_mean_free_path_along_best_axis_1e-16_ohm_m2": 20.4, "resistivity_times_mean_free_path_along_worst_axis_1e-16_ohm_m2": 98.0}, "structure": {"cell": {"a": 11.207, "b": 4.429, "c": 8.255, "beta": 96.87}, "sites": [["Sr", "2a", 0, 0, 0], ["Sr", "4i", 0.3342, 0, 0.3277], ["Au", "4i", 0.388, 0, 0.7237], ["P", "4i", 0.0597, 0, 0.3944], ["P", "4i", 0.2749, 0, 0.9596]], "relaxed_in": "r²SCAN", "starting_structure": "a calculated one from the Alexandria database"}, "ground_state": {"method": "r²SCAN", "program": "dft", "energy_above_hull_meV_per_atom": 111, "magnetic_order": "none"}, "notes_on_the_results": {"notes": ["The plasma frequency is 4.00 eV along b, 2.88 at 17° from [10−1] and 1.22 along [101], with a root mean square of 2.93. On their own k-mesh, these sums have 0.34 states per eV and atom at the Fermi level.", "The resistivity times λ is 20.4 × 10⁻¹⁶ Ω m² along b, 27.3 at 17° from [10−1] and 98.0 along [101], with a harmonic mean of 31.3."]}, "run_times": {"this_property": ["r²SCAN single point with band energies, 11 runs (9 atoms, 225 k-points): from 6 s (bands at 124 k-points) to 53 s (bands at 2,170 k-points) on 16 vCPUs, summing to 4.6 min.", "BoltzTraP2, band interpolation and Boltzmann transport, 4 runs (9 atoms, 3 bands): from 3 s (124 irreducible k-points) to 25 s (2,248 irreducible k-points) on 4 vCPUs (AMD EPYC), summing to 36 s.", "BoltzTraP2, band interpolation and Boltzmann transport (9 atoms, 3 bands, 6,510 irreducible k-points): 99 s on 32 vCPUs (Intel Xeon).", "Together these used 2.2 vCPU-hours."]}}